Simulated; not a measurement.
{"formula": "Hf4FeRh3", "space_group": "P4/mmm", "property": "magnetic ground state among collinear orders", "method": {"name": "r²SCAN", "program": "dft", "known_error": "On metals of V to Ni other than oxides and halides in our tests, it told rightly whether a magnet has a net moment or is an antiferromagnet in 82 of 96, made strong magnets' net moments 14% too large on average, and gave moments to 13 of 22 that have no magnetic order. Its competing phases and elements may have used any of our builds. Put on one zero, their energies agreed within 0.13 meV per atom in nine of ten, but about one magnetic run in fifty ended in another state."}, "notes": ["The moments are spins alone, and a site's is that within a sphere whose radius is about 0.4 of its atom's shortest bond.", "A label such as Hf1 counts that element's sites, in the structure's order.", "The values with spin–orbit coupling rest on a further run, with no atom moved and the spins started along c. All the others leave it out.", "r²SCAN puts the magnetic metals Cr, Fe and Co too low in energy beside many of their compounds, so one that has been made can seem unstable, most of all where that element is among its competing phases.", "Plain r²SCAN's moments in the antiferromagnetic metals that we tested were about right where the measured ones are large, but 1 to 2 μB too high where those are about 2 μB or less. Plain r²SCAN also gives moments, small or large, to many metals that have no magnetic order."], "caution": "Some of these results are doubtful; see the notes after them.", "values": {"magnetic_order": "antiferromagnetic", "kind_of_order_is_decided_in_this_method": true, "net_moment_μB_per_formula_unit": 0.0, "site_moments_μB": {"Hf1": [0.21, -0.21], "Fe": [1.77, -1.77], "Rh2": [0.11, -0.11]}, "with_spin_orbit": {"sizes_of_spin_moments_μB": {"Hf": {"from": 0.0, "to": 0.2}, "Fe": 1.75}}, "without_it_on_the_same_k_points": {"sizes_of_spin_moments_μB": {"Hf": {"from": 0.0, "to": 0.21}, "Fe": 1.75}}, "list_of_orders": [{"order": "parallel spins", "energy_meV_per_magnetic_atom": 0}, {"order": "the ground state's order (spins opposed in none of the Fe–Fe pairs at 3.24 Å, none at 4.58 Å and all at 12.90 Å)", "energy_meV_per_magnetic_atom": 2.7}, {"order": "spins opposed in 1/4 of the Fe–Fe pairs at 3.24 Å, half at 4.58 Å and none at 12.90 Å", "energy_meV_per_magnetic_atom": 74}, {"order": "spins opposed in half of the Fe–Fe pairs at 3.24 Å, all at 4.58 Å and all at 12.90 Å", "energy_meV_per_magnetic_atom": 78}, {"order": "spins opposed in all of the Fe–Fe pairs at 3.24 Å, none at 4.58 Å and all at 12.90 Å", "energy_meV_per_magnetic_atom": 160}]}, "structure": {"cell": {"a": 3.231, "c": 12.964}, "sites": [["Hf", "2g", 0, 0, 0.1187], ["Hf", "2g", 0, 0, 0.3733], ["Fe", "1c", 0.5, 0.5, 0], ["Rh", "1d", 0.5, 0.5, 0.5], ["Rh", "2h", 0.5, 0.5, 0.2522]], "relaxed_in": "r²SCAN", "starting_structure": "a calculated one from the Alexandria database"}, "ground_state": {"method": "r²SCAN", "program": "dft", "energy_above_hull_meV_per_atom": 43}, "notes_on_the_results": {"notes": ["By their coarse meshes of k-points, the list's energies can be several meV off.", "Spins are parallel out to 12.92 Å, and opposed in all of the Fe–Fe pairs at 12.96 Å and in none at 13.32 Å. The spins form alternating (001) layers, 13.0 Å apart.", "This is the lowest state found from 13 collinear starts. The list's distances and energies, per Fe, are from rougher runs with fewer k-points, on the structure relaxed from parallel spins. With the two compared states relaxed and with the full k-points, this state lies 4.9 meV per Fe below parallel spins. The list leaves out further states, from +91 up."]}}